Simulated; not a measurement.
{"formula": "Co(SO4)2", "space_group": "C2/m", "property": "Bader charges", "method": {"name": "r²SCAN+U+rVV10 (U = 2.3 eV on Co), with Bader's analysis of the density", "program": "our DFT code", "known_error": "In our tests on over 100 crystals, our DFT code's and VASP's mean charges of an element differed by 0.01 e in the median, and by about 0.3 e at most, in perchlorates, where our DFT code's match a calculation with all the electrons."}, "notes": ["Sites are numbered by element in the order of the structure's list, and are given only where an element's atoms differ by 0.05 e or more.", "A Bader charge is not an oxidation state: in a salt it's usually smaller, and in an alloy it also counts how the atoms share the space.", "Our own script averages the atoms' charges, and gives any maximum of the density on a bond between two like atoms of a non-metal or metalloid to those atoms.", "The remaining notes are on the crystal's structure and ground state.", "In our tests on oxides, the gap in r²SCAN with a U missed measured ones by 0.5 eV on average, and was about as often too wide as too narrow.", "r²SCAN+U+rVV10 can choose the wrong magnetic order, or give one to a crystal that really has none."], "caution": "The crystal's structure or ground state is in some doubt; see the notes after the results.", "values": {"mean_charges_e": {"Co": 1.71, "S": 3.99, "O": -1.21}, "charges_of_unlike_sites_e": {"O1": -1.23, "O2": -1.26, "O3": -1.17}, "mean_basin_volumes_Å3": {"Co": 7.2, "S": 3.7, "O": 14.8}}, "structure": {"cell": {"a": 9.057, "b": 6.749, "c": 4.431, "beta": 99.01}, "sites": [["Co", "2a", 0, 0, 0], ["S", "4i", 0.195, 0, 0.6532], ["O", "4i", 0.1683, 0, 0.3095], ["O", "4i", 0.3521, 0, 0.7473], ["O", "8j", 0.1101, 0.1693, 0.7747]], "relaxed_in": "r²SCAN+U+rVV10 (U = 2.3 eV on Co)", "starting_structure": "a calculated one from the Alexandria database"}, "ground_state": {"method": "r²SCAN+U+rVV10", "program": "our DFT code", "energy_above_hull_meV_per_atom": 150, "magnetic_order": "antiferromagnetic"}, "notes_on_the_results": {"notes": ["The remaining notes are on the crystal's structure and ground state.", "The crystal's relaxation moved far from the starting structure."]}, "run_times": {"this_property": ["Our DFT code, r²SCAN+U+rVV10 single point with Bader charges (22 atoms, 162 k-points, spin-polarised): 49 s on 16 vCPUs (AMD EPYC)."]}}